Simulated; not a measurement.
{"formula": "AgAu5Si", "space_group": "P4/mmm", "property": "Mössbauer parameters", "of": {"nucleus": "197Au"}, "method": {"name": "r²SCAN", "program": "dft", "known_error": "Those of linear gold(I) were 11 to 38% too small, and those of square-planar gold(III) up to 1.9 mm/s off, most of all where the measured one is near zero."}, "notes": ["Spin–orbit coupling is left out, which can move the gradients at and beside Au. In our tests it moved some heavy elements' by next to nothing, and Bi's in Bi₂Se₃ by over half."], "caution": "Some of these results are doubtful; see the notes after them.", "structure": {"cell": {"a": 4.181, "c": 7.03}, "sites": [["Ag", "1a", 0, 0, 0], ["Au", "1c", 0.5, 0.5, 0], ["Au", "4i", 0, 0.5, 0.2918], ["Si", "1d", 0.5, 0.5, 0.5]], "relaxed_in": "r²SCAN", "starting_structure": "a calculated one from the Open Quantum Materials Database"}, "values": {"sites": {"Au1": {"isomer_shift_mm_per_s": null, "quadrupole_splitting_mm_per_s": 0.09}, "Au2": {"isomer_shift_mm_per_s": null, "quadrupole_splitting_mm_per_s": 0.53, "Vzz_1e21_V_per_m2": 5.03, "asymmetry": 0.08, "Vzz_axis": "at right angles to c"}}}, "ground_state": {"method": "r²SCAN", "program": "dft", "energy_above_hull_meV_per_atom": 6, "magnetic_order": "none"}, "notes_on_the_results": {"notes": ["The parameters are for atoms at rest. Velocities are for the γ ray of 77.3 keV. The splitting has the sign of eQVzz, for the ground level's tabulated quadrupole moment Q of +547 mb (Stone, IAEA, INDC(NDS)-0833, 2021). A site's number counts its element's sites in the structure's order.", "At Au1 the isomer shift comes out as −0.16 mm/s.", "At Au1, a coarser mesh of k-points changes the quadrupole splitting by 0.03 mm/s.", "So its gradient, in 10²¹ V/m², isn't given as a value: Vzz = +0.84 along c and η = 0.", "At Au2 the isomer shift comes out as +1.27 mm/s.", "At Au2, a coarser mesh of k-points changes the quadrupole splitting by 0.04 mm/s.", "By Löwdin's projections in the DFT code, Au1's d orbitals hold 9.76 electrons, and dxy + dx²−y² − (dxz + dyz)/2 − dz² is +0.03, with z along the axis of Vzz; Au2's d orbitals hold 9.69 electrons, and dxy + dx²−y² − (dxz + dyz)/2 − dz² is −0.10, with z along the axis of Vzz. These counts move charge from anions to cations, so they compare only between sites with like neighbours, and to about 0.03 electron. A positive imbalance makes Vzz more positive, but uneven p orbitals, which aren't counted, often outweigh it.", "The isomer shift is against a source in Pt, from the density at the nucleus by a straight line that is fitted to the measured shifts of 12 sites. It misses those by nearly a fifth of their range, so the shift isn't given as a value."]}, "run_times": {"this_property": ["r²SCAN single point with electric field gradients (7 atoms, 3,136 k-points): 69 s on 4 vCPUs (Intel Xeon).", "r²SCAN single point with electric field gradients on a coarser k-mesh as a check (7 atoms, 1,452 k-points): 40 s on 4 vCPUs (Intel Xeon).", "r²SCAN single point (7 atoms, 720 k-points): 20 s on 4 vCPUs (AMD EPYC).", "Together these used 8.6 vCPU-minutes."]}}